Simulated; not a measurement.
{"formula": "Mo3Sb7", "space_group": "Im-3m", "property": "relaxed structure and ground state", "method": {"name": "B3LYP", "program": "dft", "in_general": "The crystal is relaxed with density functional theory in a plane-wave PAW code, using B3LYP, a hybrid functional that was fitted to molecules, with a fifth of exact exchange, with spin. DFT starts from a learned potential's guess (PET-MAD or PET-OMat) where that lies near the starting structure, and from the starting structure too where the guess goes far. A few collinear magnetic orders are tried wherever a moment survives, and the relaxation keeps the starting symmetry unless such an order lowers it. All this is at 0 K, for perfectly ordered crystals, without zero-point energy, spin–orbit coupling, a Hubbard U or long-range dispersion forces. Here r²SCAN relaxes each crystal first and searches its magnetic orders. B3LYP then relaxes it again on a coarser k-mesh, and its energy is corrected to the usual mesh by the change that r²SCAN shows between the two. In HSE06, where we tested it, that leaves an error of about 2 meV per atom in an insulator, and up to 20 in a metal. Where both functionals give a crystal no moments and a gap of over 0.15 eV, and r²SCAN shows that the coarser mesh displaces its structure, that is corrected in the same way."}, "notes": ["B3LYP began from r²SCAN's result, and ran on a coarser k-mesh. Its energy is corrected to the usual mesh by the change that r²SCAN shows between the two, which in a metal leaves it uncertain by 5 to 20 meV per atom."], "values": {"volume_Å3_per_atom": 23.03, "density_g_per_cm3": 8.22, "band_gap_eV": 0.0, "magnetic_order": "none"}, "structure": {"cell": {"a": 9.73}, "sites": [["Mo", "12e", 0.3413, 0, 0], ["Sb", "12d", 0.25, 0, 0.5], ["Sb", "16f", 0.1595, 0.1595, 0.1595]], "relaxed_in": "B3LYP", "starting_structure": "a calculated one from the Alexandria database", "before_relaxation": {"space_group": "Im-3m", "cell": {"a": 9.648}, "sites": [["Mo", "12e", 0.3409, 0, 0], ["Sb", "12d", 0.25, 0, 0.5], ["Sb", "16f", 0.1603, 0.1603, 0.1603]]}}, "notes_on_the_results": {"notes": ["Relaxed Mo₃Sb₇: space group Im-3m, 20 atoms in the primitive cell, 23.03 Å³ per atom, 8.22 g/cm³", "Neighbours: Mo has 8 Sb (4 at 2.82 and 4 at 2.88 Å) and 1 Mo at 3.09 Å. Sb1 has 4 Mo at 2.88 Å and 4 Sb at 3.44 Å. Sb2 has 3 Mo at 2.82 Å and 4 Sb (1 at 3.05 and 3 at 3.10 Å).", "Elemental Sb couldn't be calculated in B3LYP, so there is no formation energy.", "Magnetism: no moments. No lower state with moments came from a search in r²SCAN, or from a start with high spins in B3LYP.", "r²SCAN had relaxed the crystal to 22.26 Å³ per atom.", "Band gap (B3LYP): none, so it is a metal."]}, "run_times": {"this_calculation": ["The learned potential PET-MAD, first guess at the structure, which DFT may not use (20 atoms): 14 s on 4 vCPUs (AMD EPYC).", "r²SCAN single point, 6 runs (20 atoms): from 7 s (3×3×3 k-mesh) to 21 s (3×3×3 k-mesh, spin-polarised) on 4 vCPUs (AMD EPYC), summing to 74 s.", "r²SCAN single point, 8 runs (spin-polarised, light settings): from 6 s (20 atoms, 5×5×5 k-mesh) to 65 s (40 atoms, 54 k-points) on 16 vCPUs, summing to 3.6 min.", "r²SCAN relaxation (20 atoms, 5×5×5 k-mesh, 5 steps): 6 s on 16 vCPUs (AMD EPYC).", "B3LYP single point (20 atoms, 3×3×3 k-mesh): 2.9 min on 16 vCPUs (AMD EPYC).", "B3LYP single point, 2 runs (20 atoms, 3×3×3 k-mesh, spin-polarised): 1.8 to 3.5 min each on 32 vCPUs.", "B3LYP relaxation (20 atoms, 3×3×3 k-mesh, 6 steps): 15 min on 16 vCPUs (Intel Xeon).", "Together these used 8.6 vCPU-hours."]}}